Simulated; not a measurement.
{"formula": "LaScO3", "space_group": "Pnma", "property": "the band gap in LAK, TASK, mTASK or HLE17, semilocal stand-ins for a hybrid", "method": {"name": "a meta-GGA made for gaps, starting from the crystal as relaxed in r²SCAN", "program": "VASP 6.6.1", "settings": {"functional": "LAK"}, "run_in": "LAK", "in_general": "Each meta-GGA is self-consistent on the ground state's structure and magnetic order, without spin–orbit coupling. Against measured gaps, our mean signed errors for s–p semiconductors and for insulators over 4.5 eV were: TASK +0.1 and −0.5 eV, mTASK +0.4 and +0.5, LAK −0.2 and −2.4, HLE17 −0.3 and −1.7, and r²SCAN −0.6 and −2.5. All were low for oxides with empty d shells, and TASK averaged −0.7 in oxides and fluorides. VASP gives the levels, and our own scripts find the band edges. Any check in GPAW calls Libxc through a wrapper of our own for LAK and HLE17, and makes some of its PAW files afresh."}, "structure": {"cell": {"a": 5.796, "b": 8.097, "c": 5.678}, "sites": [["La", "4c", 0.0438, 0.25, 0.4891], ["Sc", "4a", 0, 0, 0], ["O", "4c", 0.4679, 0.25, 0.598], ["O", "8d", 0.2042, 0.5522, 0.7043]], "relaxed_in": "r²SCAN", "starting_structure": "a measured one from the Crystallography Open Database"}, "values": {"band_gap_in_LAK_in_eV": 4.71, "excess_of_the_least_direct_gap_over_the_band_gap_in_LAK_in_eV": 0}, "notes_on_the_results": {"notes": ["Band gap in LAK, by VASP, on the structure that r²SCAN gave: 4.71 eV, direct, at Γ.", "Band gap in r²SCAN itself, by our DFT code in the ground state: 4.50 eV, direct, at Γ."]}, "run_times": {"this_calculation": ["VASP, LAK ground state and band-edge search (20 atoms, 36 k-points): 29 min on 16 vCPUs (AMD EPYC)."]}}